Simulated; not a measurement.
{"material": "amorphous SiO₂/largely crystalline HfO₂ with an oxide layer of 50% Dy and 50% V", "family": "dipole layers between amorphous silica and largely crystalline hafnia", "design": {"dopant": "Dy", "codopant": "V", "share": 50}, "added_cations_1e14_per_cm2": {"Dy": 3.63, "V": 3.63}, "method": "Learned potentials made this structure. NEP89 quenched the two films, and PET-MAD relaxed them, and then, with every mass set to 25 u, melted the middle of the stack at 5000 K, held it at 3200 K for 4.5 ps, cooled it to 1400 K in 9 ps and then to 100 K, and relaxed it. r²SCAN in our DFT code at 500 eV (PAW, Γ point, dipole correction) then relaxed it for up to 12 steps, towards 0.12 eV/Å. Atoms tagged 0 stayed where the potentials put them, and those tagged 2 moved as one body. The undoped stacks' and crystalline oxides' values were calculated beforehand in our DFT code, with the same PAW files. A threshold shift is the vacuum step of a blank, which is the same stack with a layer of HfO₂, less this stack's. The learned potential is poor for open 4f shells, so it melted Y in place of Dy, and only the DFT relaxation tells the two apart. There Dy is trivalent, with its 4f electrons held in the core, so their levels are left out of the gap.", "check_against_measurements": "This method missed its check: for six elements, differences between mean shifts were 0.32 V off, where 0.25 was allowed and predicting no change gives 0.44. That supports a large change's direction, and not its size. The other quantities are unchecked. Measured with Dy alone, in other stacks: about −0.25 V from a 1 nm cap, of which an unknown share reached the interface (Van Elshocht et al., Journal of Vacuum Science and Technology B 27, 209, 2009). No measured shift was compared for V.", "limits": "There is no silicon channel, gate metal or fixed charge, and the layer was put at the interface by hand. The potentials have no explicit long-range electrostatics. PET-MAD's energies favour large dipoles more than r²SCAN's do, so it probably exaggerates differences between layers. The slab's free faces can set its gap. The melt's height is fixed by an assumed volume for each oxide, which the added thickness mostly repeats.", "note": "This is one small glass. Its step scatters from glass to glass by 0.6 to 1.2 V, depending on the layer, so only the mean of many is a prediction. A state's shares are as our DFT code divides it among the atoms, and another division would give other shares.", "caution": "Some of these results are doubtful; see the notes after them.", "zero_of_the_shifts": "The blank only adds HfO₂ to HfO₂, which should shift nothing, yet its vacuum step lies 0.26 ± 0.05 V from that of the stack with no layer, for an unknown cause. So the zero of these shifts is unsure by about that much, and those from the blank were mostly more negative than the measured ones.", "threshold_shift_of_all_cells_V": {"mean": -0.297, "standard_error": 0.083, "cells": 126, "mean_from_the_stack_with_no_layer": -0.037}, "r2SCAN": {"vacuum_step_hafnia_less_silica_eV": -1.247, "slab_gap_eV": 2.117, "highest_filled_state_shares": {"O": 0.94, "Si": 0.01, "Hf": 0.0, "V": 0.01, "Dy": 0.04}, "lowest_empty_state_shares": {"O": 0.25, "Si": 0.0, "Hf": 0.03, "V": 0.72, "Dy": 0.0}, "threshold_shift_V": -0.149, "largest_force_left_eV_per_angstrom": 0.089, "dopants": {"Dy": {"effective_coordination_number": 4.67, "oxygen_bond_angstrom": 2.231, "share_of_its_oxygens_on_Si": 0.31, "share_of_its_oxygens_on_Hf": 0.5}, "V": {"effective_coordination_number": 3.8, "oxygen_bond_angstrom": 1.726, "share_of_its_oxygens_on_Si": 0.12, "share_of_its_oxygens_on_Hf": 0.56}}, "Si_O_Si_bridges": 44, "oxygens_on_one_Si": 8, "O_O_bonds": 0}, "structure_from_the_learned_potentials": {"cell_angstrom": [10.5, 10.5, 30.0], "elements": "O O Si O Si O O O O O Si Si O O O O O O O Si O O Si O O O O O Si O O O O Si O Si O Si O O Si O O O Si O O O Si O Si Si Si Si Si O O O O O O O O O Si Si Si Si O Si O Si O O O Hf O O O O O O O Hf Hf O O O O O Hf Hf O O O O O O Hf Hf O O Hf O Hf O O Hf Hf O Hf Hf O O Hf O Hf O O Hf O O O O O O Hf O Hf O O Hf O O O Hf O Hf Hf O O Hf Hf O O O O O O V O Dy O O Dy V O O V O Dy V O Dy O O O O", "tags": "111011001000011111000100110010101011101010011011010000000011000001111111212212121112222111212211112111111221122112221222212122221122111211222112111111111111111111111111", "positions_angstrom": [[0.962, 3.598, 11.95], [10.219, 4.798, 9.701], [2.38, 0.357, 9.596], [2.556, 7.418, 8.872], [3.504, 0.778, 11.59], [9.816, 2.074, 13.428], [2.048, 0.667, 8.045], [3.734, 3.728, 6.112], [1.492, 9.56, 10.009], [0.396, 8.59, 7.828], [4.088, 7.032, 8.522], [5.14, 9.681, 6.993], [4.251, 5.845, 7.434], [4.636, 1.832, 12.076], [6.06, 10.211, 12.549], [8.66, 3.96, 12.237], [10.492, 7.49, 9.927], [0.838, 6.084, 11.756], [7.866, 5.01, 7.722], [4.957, 4.532, 6.796], [5.914, 10.472, 8.194], [8.262, 0.001, 9.436], [1.022, 4.642, 8.685], [4.654, 8.32, 7.732], [6.992, 1.627, 10.977], [6.413, 8.818, 10.331], [7.579, 8.41, 8.023], [7.849, 2.363, 8.462], [9.957, 2.886, 12.029], [9.134, 9.117, 5.951], [3.093, 10.223, 12.681], [1.551, 3.405, 7.773], [7.202, 4.24, 10.076], [1.189, 8.236, 9.176], [7.353, 7.938, 12.666], [10.097, 6.149, 10.661], [4.798, 7.722, 12.128], [7.139, 3.821, 8.542], [3.358, 5.434, 11.999], [9.204, 5.132, 5.58], [1.889, 4.864, 11.433], [6.347, 9.361, 5.917], [3.873, 10.435, 6.32], [2.195, 4.782, 9.819], [6.145, 8.733, 11.924], [7.524, 7.031, 5.836], [6.107, 5.401, 11.974], [2.198, 1.493, 10.767], [2.306, 0.413, 6.462], [3.905, 0.014, 10.115], [7.704, 5.474, 6.174], [7.001, 9.549, 9.018], [0.225, 5.644, 5.967], [2.143, 3.384, 6.232], [7.676, 8.526, 6.398], [5.615, 3.677, 8.013], [6.231, 4.824, 5.767], [2.024, 1.841, 5.728], [4.769, 6.449, 9.878], [9.566, 2.052, 10.658], [0.423, 7.21, 5.511], [0.58, 5.734, 7.561], [1.295, 9.807, 5.796], [1.266, 4.502, 5.402], [0.193, 8.676, 6.236], [4.76, 6.184, 11.484], [7.604, 4.97, 11.44], [8.189, 1.554, 9.893], [8.572, 6.239, 11.137], [4.968, 0.257, 17.398], [6.874, 2.084, 13.609], [6.179, 1.36, 12.378], [9.08, 6.859, 22.763], [6.047, 10.079, 16.408], [7.331, 9.611, 24.536], [5.584, 8.322, 24.157], [8.416, 10.429, 18.44], [2.085, 4.339, 22.573], [9.204, 8.066, 18.636], [3.835, 1.929, 24.595], [7.426, 5.514, 20.944], [6.768, 7.826, 17.52], [5.017, 3.309, 18.871], [9.087, 3.08, 24.161], [0.332, 0.495, 23.062], [5.589, 4.33, 22.576], [0.336, 1.929, 24.59], [4.19, 1.574, 16.848], [0.237, 0.292, 20.938], [7.385, 0.31, 20.967], [9.082, 8.323, 24.155], [8.997, 9.566, 20.334], [3.828, 9.613, 24.531], [7.332, 7.171, 24.583], [5.971, 7.192, 14.842], [3.861, 5.223, 20.874], [0.461, 2.998, 20.532], [0.186, 8.304, 20.666], [7.332, 5.74, 23.056], [7.491, 6.843, 19.12], [7.308, 3.103, 20.067], [10.031, 4.632, 15.59], [5.777, 4.399, 20.434], [2.005, 5.564, 19.06], [1.874, 9.652, 20.44], [3.83, 7.173, 24.582], [3.833, 4.368, 24.528], [1.991, 4.252, 20.517], [8.362, 9.043, 16.843], [0.328, 9.614, 24.527], [3.831, 5.742, 23.056], [9.15, 4.001, 20.4], [0.32, 5.496, 20.942], [7.337, 1.927, 24.598], [3.833, 0.495, 23.069], [0.334, 4.37, 24.524], [0.319, 6.828, 19.259], [5.586, 9.581, 22.578], [2.083, 6.861, 22.759], [5.587, 3.077, 24.163], [2.086, 1.609, 22.774], [3.298, 4.144, 16.954], [5.582, 6.855, 22.766], [3.952, 6.927, 17.22], [2.08, 9.585, 22.573], [9.085, 4.334, 22.573], [2.086, 3.081, 24.159], [5.586, 1.606, 22.781], [4.899, 8.255, 16.194], [3.879, 9.595, 17.61], [9.083, 1.609, 22.777], [7.334, 0.492, 23.07], [5.742, 0.587, 18.809], [7.676, 2.482, 16.675], [0.68, 6.914, 17.189], [2.082, 8.325, 24.152], [1.346, 0.195, 18.676], [5.576, 9.764, 20.491], [0.332, 5.744, 23.051], [7.337, 4.367, 24.531], [9.077, 9.584, 22.576], [7.557, 1.768, 18.444], [3.747, 6.708, 19.113], [0.333, 7.174, 24.578], [0.78, 2.353, 17.342], [3.173, 8.628, 15.211], [7.895, 5.656, 14.055], [7.986, 9.154, 14.845], [4.484, 8.16, 20.207], [0.711, 1.862, 18.838], [0.398, 9.224, 13.128], [1.747, 8.969, 16.926], [2.467, 2.672, 19.23], [8.851, 7.147, 15.84], [9.696, 10.384, 14.177], [3.685, 2.927, 17.872], [5.694, 5.866, 19.08], [10.25, 9.732, 16.238], [10.411, 6.253, 15.731], [0.899, 6.797, 14.529], [2.238, 8.339, 13.218], [7.561, 7.287, 14.314], [9.401, 2.309, 19.045], [8.25, 3.393, 14.705], [9.128, 5.479, 19.001], [3.734, 0.144, 20.926], [7.284, 8.347, 20.406], [2.068, 8.122, 19.064]]}, "structure_after_r2SCAN": {"cell_angstrom": [10.5, 10.5, 30.0], "elements": "O O Si O Si O O O O O Si Si O O O O O O O Si O O Si O O O O O Si O O O O Si O Si O Si O O Si O O O Si O O O Si O Si Si Si Si Si O O O O O O O O O Si Si Si Si O Si O Si O O O Hf O O O O O O O Hf Hf O O O O O Hf Hf O O O O O O Hf Hf O O Hf O Hf O O Hf Hf O Hf Hf O O Hf O Hf O O Hf O O O O O O Hf O Hf O O Hf O O O Hf O Hf Hf O O Hf Hf O O O O O O V O Dy O O Dy V O O V O Dy V O Dy O O O O", "tags": "111011001000011111000100110010101011101010011011010000000011000001111111212212121112222111212211112111111221122112221222212122221122111211222112111111111111111111111111", "positions_angstrom": [[0.854, 3.641, 11.99], [10.194, 4.817, 9.682], [2.371, 0.381, 9.601], [2.556, 7.418, 8.872], [3.421, 0.842, 11.613], [9.691, 2.292, 13.59], [2.048, 0.667, 8.045], [3.734, 3.728, 6.112], [1.507, 9.553, 10.029], [0.396, 8.59, 7.828], [4.088, 7.032, 8.522], [5.14, 9.681, 6.993], [4.251, 5.845, 7.434], [4.569, 1.859, 12.164], [5.888, 10.168, 12.436], [8.529, 4.071, 12.315], [10.484, 7.519, 9.943], [0.794, 6.116, 11.747], [7.866, 5.01, 7.722], [4.957, 4.532, 6.796], [5.914, 10.472, 8.194], [8.239, 0.01, 9.488], [1.022, 4.642, 8.685], [4.654, 8.32, 7.732], [6.834, 1.626, 10.91], [6.368, 8.765, 10.271], [7.579, 8.41, 8.023], [7.849, 2.363, 8.462], [9.828, 2.981, 12.139], [9.134, 9.117, 5.951], [2.89, 10.296, 12.656], [1.551, 3.405, 7.773], [7.193, 4.243, 10.074], [1.189, 8.236, 9.176], [7.157, 7.896, 12.641], [10.052, 6.162, 10.633], [4.646, 7.72, 12.011], [7.139, 3.821, 8.542], [3.306, 5.359, 11.997], [9.204, 5.132, 5.58], [1.824, 4.861, 11.455], [6.347, 9.361, 5.917], [3.873, 10.435, 6.32], [2.155, 4.772, 9.844], [5.989, 8.687, 11.836], [7.524, 7.031, 5.836], [6.022, 5.406, 11.94], [2.153, 1.552, 10.726], [2.306, 0.413, 6.462], [3.887, 0.072, 10.159], [7.704, 5.474, 6.174], [7.001, 9.549, 9.018], [0.225, 5.644, 5.967], [2.143, 3.384, 6.232], [7.676, 8.526, 6.398], [5.615, 3.677, 8.013], [6.231, 4.824, 5.767], [2.024, 1.841, 5.728], [4.734, 6.388, 9.855], [9.413, 2.106, 10.797], [0.423, 7.21, 5.511], [0.58, 5.734, 7.561], [1.295, 9.807, 5.796], [1.266, 4.502, 5.402], [0.193, 8.676, 6.236], [4.655, 6.164, 11.464], [7.526, 5.032, 11.418], [8.116, 1.571, 9.922], [8.525, 6.276, 11.1], [4.407, 0.557, 17.116], [6.998, 1.806, 13.56], [6.102, 1.3, 12.336], [8.524, 7.17, 22.579], [5.416, 10.392, 16.054], [6.774, 9.923, 24.352], [5.026, 8.634, 23.973], [7.866, 10.759, 18.305], [1.528, 4.651, 22.389], [8.648, 8.386, 18.488], [3.278, 2.24, 24.411], [6.858, 5.862, 20.761], [6.162, 8.216, 17.402], [4.717, 3.329, 18.829], [8.53, 3.392, 23.977], [-0.225, 0.807, 22.878], [5.032, 4.642, 22.392], [-0.22, 2.241, 24.406], [3.692, 1.962, 16.679], [-0.32, 0.632, 20.746], [6.817, 0.642, 20.758], [8.524, 8.635, 23.971], [8.441, 9.885, 20.161], [3.271, 9.925, 24.347], [6.775, 7.483, 24.399], [5.441, 7.364, 14.703], [3.334, 5.517, 20.667], [-0.059, 3.334, 20.34], [-0.345, 8.638, 20.489], [6.776, 6.052, 22.872], [6.901, 7.161, 18.934], [6.846, 3.415, 20.052], [9.665, 4.854, 15.59], [5.264, 4.694, 20.272], [1.435, 5.893, 18.876], [1.315, 9.986, 20.23], [3.273, 7.485, 24.398], [3.276, 4.68, 24.344], [1.471, 4.59, 20.335], [7.811, 9.341, 16.75], [-0.229, 9.926, 24.343], [3.274, 6.054, 22.872], [8.636, 4.345, 20.225], [-0.222, 5.827, 20.767], [6.78, 2.238, 24.414], [3.276, 0.807, 22.885], [-0.223, 4.681, 24.34], [-0.222, 7.164, 19.096], [5.03, 9.893, 22.394], [1.526, 7.173, 22.575], [5.03, 3.389, 23.979], [1.528, 1.921, 22.59], [3.083, 4.609, 17.167], [5.025, 7.167, 22.582], [3.401, 7.285, 16.968], [1.523, 9.897, 22.389], [8.528, 4.646, 22.389], [1.529, 3.392, 23.975], [5.029, 1.918, 22.597], [4.278, 8.588, 15.862], [3.254, 9.954, 17.267], [8.526, 1.921, 22.593], [6.777, 0.804, 22.886], [5.2, 0.734, 18.543], [7.126, 2.757, 16.634], [0.17, 7.252, 17.009], [1.525, 8.637, 23.968], [0.785, 0.539, 18.48], [5.027, 10.029, 20.286], [-0.225, 6.056, 22.867], [6.78, 4.679, 24.347], [8.52, 9.896, 22.392], [6.947, 2.077, 18.413], [3.222, 6.962, 18.825], [-0.224, 7.485, 24.394], [0.345, 2.819, 17.268], [2.496, 8.822, 14.974], [7.45, 5.714, 14.203], [7.426, 9.229, 14.761], [4.022, 8.411, 19.886], [0.159, 2.212, 18.715], [-0.147, 9.687, 12.902], [1.155, 9.302, 16.712], [2.04, 2.966, 19.159], [8.25, 7.316, 15.932], [8.983, 10.662, 14.002], [3.298, 3.204, 17.861], [5.159, 6.057, 18.822], [9.641, 10.056, 16.043], [9.839, 6.523, 15.642], [0.089, 7.155, 14.317], [1.566, 8.633, 12.986], [7.086, 7.375, 14.346], [8.862, 2.637, 18.865], [8.01, 3.567, 14.752], [8.575, 5.814, 18.821], [3.187, 0.41, 20.73], [6.75, 8.654, 20.25], [1.541, 8.453, 18.873]]}, "notes_on_the_results": {"known_limit": "Where our DFT code holds a lanthanide's 4f shell in the core, it uses pslibrary's PAW files with an added f projector. That projector was set by agreement with VASP, so a repeat in VASP isn't wholly independent. "}, "run_times": ["melt and quench of 2 cells with the learned potential PET-MAD, 64 runs (168 atoms): 2,543 to 5,725 s each on 4 vCPUs (AMD EPYC, Intel Xeon).", "r²SCAN relaxation in our DFT code, 128 runs (168 atoms): 115 to 1,198 s each on 16 vCPUs (AMD EPYC, Intel Xeon).", "HSE06 single point in our DFT code, 4 runs (168 atoms): 693 to 1,513 s each on 16 vCPUs (AMD EPYC, Intel Xeon)."]}